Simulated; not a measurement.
{"formula": "Ca2GeAs2", "space_group": "Cmc2_1", "property": "electric field gradients and quadrupole couplings", "method": {"name": "r²SCAN", "program": "dft", "known_error": "In our tests on 74 crystals, 83 quadrupole couplings of various elements lay typically 10% from the measured ones, and within 25% four times in five, though small ones can be far off."}, "notes": ["The gradients are for atoms at rest. Vzz is the tensor's principal value of largest size. A coupling is the size of eQVzz/h, for the isotope's tabulated quadrupole moment Q (Stone, IAEA, INDC(NDS)-0833, 2021). A site's number counts its element's sites in the structure's order."], "caution": "The crystal's structure or ground state is in some doubt; see the notes after the results.", "values": {"sites": {"Ca1": {"Vzz_1e21_V_per_m2": 2.46, "asymmetry": 0.31, "isotope": "43Ca", "quadrupole_coupling_size_MHz": 2.42, "highest_NQR_line_MHz": 0.514}, "Ca2": {"Vzz_1e21_V_per_m2": 0.76, "asymmetry": 0.57, "isotope": "43Ca", "quadrupole_coupling_size_MHz": 0.748, "highest_NQR_line_MHz": 0.155}, "Ge": {"Vzz_1e21_V_per_m2": -10.1, "asymmetry": 0.02, "isotope": "73Ge", "quadrupole_coupling_size_MHz": 47.8, "highest_NQR_line_MHz": 7.97}, "As1": {"Vzz_1e21_V_per_m2": -16.9, "asymmetry": 0.5, "Vzz_axis": "at 87° to its shortest bond (to Ge)", "isotope": "75As", "quadrupole_coupling_size_MHz": 127, "highest_NQR_line_MHz": 66.2}, "As2": {"Vzz_1e21_V_per_m2": 16.4, "asymmetry": 0.28, "Vzz_axis": "towards a neighbouring Ge", "isotope": "75As", "quadrupole_coupling_size_MHz": 123, "highest_NQR_line_MHz": 62.5}}}, "structure": {"cell": {"a": 3.952, "b": 19.444, "c": 6.336}, "sites": [["Ca", "4a", 0, 0.0378, 0], ["Ca", "4a", 0, 0.1937, 0.312], ["Ge", "4a", 0, 0.389, 0.2063], ["As", "4a", 0, 0.189, 0.7974], ["As", "4a", 0, 0.4214, 0.8298]], "relaxed_in": "r²SCAN", "starting_structure": "a calculated one from the Open Quantum Materials Database"}, "ground_state": {"method": "r²SCAN", "program": "dft", "energy_above_hull_meV_per_atom": 91, "magnetic_order": "none"}, "notes_on_the_results": {"notes": ["By Löwdin's projections, As1's p orbital along the axis of Vzz holds 1.52 electrons, and the two across it 1.18 each on average; As2's p orbital along the axis of Vzz holds 1.14 electrons, and the two across it 1.46 each on average. These counts move charge from anions to cations, so they compare only between sites with like neighbours, and to about 0.03 electron. In our tests such counts followed large changes of a gradient, but not always those of about 10%.", "The remaining notes are on the crystal's structure and ground state.", "Another structure of this formula, one built by analogy with a form of Ba₂GeAs₂, in space group P2_1/c, lies 35 meV per atom below the crystal.", "In r²SCAN, a gap as narrow as this crystal's is often half the real one, or less."]}, "run_times": {"this_property": ["r²SCAN single point with electric field gradients (10 atoms, 144 k-points): 41 s on 4 vCPUs (Intel Xeon).", "r²SCAN single point (10 atoms, 144 k-points): 53 s on 4 vCPUs (Intel Xeon).", "Together these used 6.3 vCPU-minutes."]}}